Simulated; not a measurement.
{"formula": "Pb2RuF8", "space_group": "C2/m", "property": "refractive index and optical absorption", "method": {"name": "r²SCAN by independent particles, moved to HSE06's gap, without excitons, local fields, phonons or spin–orbit coupling", "program": "dft", "known_error": "We have no test on magnets, and in our tests on 54 other crystals with direct gaps over 1.2 eV, it missed the refractive index measured below the gap by 3% on average."}, "notes": ["Spin–orbit coupling, which is left out, may change the gap and this spectrum.", "The onsets share the error of HSE06's gap. In our one test on a magnet of a 4d or 5d metal HSE06's gap was about 2 eV wider than the measured one, and in 44 magnetic insulators of 3d metals it missed by 0.7 eV on average.", "The remaining notes are on the crystal's structure and ground state.", "The magnetic orders were compared without spin–orbit coupling, which is strong on Ru, and can change which is lowest.", "r²SCAN can choose the wrong magnetic order, or give one to a crystal that really has none."], "caution": "Some of these results are doubtful; see the notes after them.", "structure": {"cell": {"a": 10.457, "b": 7.613, "c": 4.758, "beta": 109.58}, "sites": [["Pb", "4i", 0.3435, 0, 0.6475], ["Ru", "2a", 0, 0, 0], ["F", "4i", 0.1136, 0, 0.7701], ["F", "4i", 0.418, 0, 0.1903], ["F", "8j", 0.1193, 0.1794, 0.2524]], "relaxed_in": "r²SCAN", "starting_structure": "a calculated one from the Alexandria database"}, "values": {"refractive_index_at_long_wavelengths": 1.73, "electronic_permittivity": 2.99, "refractive_index_at_589_nm": 1.76, "refractive_index_at_589_nm_by_polarisation": {"at 46° from c": 1.74, "along b": 1.75, "at 26° from a": 1.8}, "birefringence_at_long_wavelengths": 0.053, "birefringence_at_589_nm": 0.061, "abbe_number": null, "onset_of_direct_absorption_at_1_per_μm_eV": 3.94, "onset_above_band_gap_eV": 1.38, "onset_of_direct_absorption_at_10_per_μm_eV": 5.88, "direct_absorption_at_589_nm_per_μm": 0, "efficiency_of_an_ideal_solar_cell_0.5_μm_thick_by_direct_absorption_percent": 1.9}, "ground_state": {"method": "r²SCAN", "program": "dft", "energy_above_hull_meV_per_atom": 0, "magnetic_order": "antiferromagnetic", "kind_of_order_is_decided_in_this_method": false}, "notes_on_the_results": {"notes": ["Every transition is moved up by 1.70 eV, which makes the least direct gap 2.56 eV, as in HSE06. That is also its band gap.", "The transition across r²SCAN's least direct gap is forbidden or nearly so: its Kane energy 2|p|²/m is under 0.01 eV. No transition at that point up to 3.0 eV higher has a mean Kane energy of 1 eV.", "Direct absorption that is under 1 per μm, but can still matter in a thick piece, begins at the least direct gap of 2.56 eV.", "Some polarisation reaches 1 per μm at 2.63 eV, but from 2.65 to 3.28 eV none does, and only at 4.00 eV do they all. The first polarisation lies at 25° from a and the last at 40° from a, 56° apart. In between, the strongest absorption falls back to 0.00 per μm, at 2.96 eV.", "Up to 10 eV, the mean ε₂, smoothed by 0.1 eV, has peaks of 0.28 at 4.6 eV, 3.2 at 6.8 eV and 4.1 at 8.9 eV.", "The mean index rises by 0.0315 from 656 to 486 nm, for an Abbe number of 24.2, which doesn't count, since the crystal absorbs at or near those wavelengths.", "Sunlight (AM1.5G) offers 5.5 mA/cm² above the band gap of 2.56 eV, of which a film 500 nm thick on a mirror, with no reflection at its front, absorbs 0.9. With only the radiative loss of a perfect absorber with that gap, a film's efficiency would be 1.9%. That is as uncertain as the absorption near the edge.", "The shift exceeds the gap that it corrects, so the strength of the absorption near the edge is uncertain. Where that absorption is strong, the index is uncertain too, even at long wavelengths. In a magnet one shift for all transitions is crude, and those within an ion's own shell, which colour many such crystals, are missing. With Pb, spin–orbit coupling could lower the edge by anything from almost nothing to about 1.2 eV, and no value from this spectrum is corrected for that. If p, d or f levels of Pb form a band edge, spin–orbit coupling mixes them, which can brighten a weak or forbidden transition, though not one that parity forbids, and can shrink the spread between polarisations.", "A weaker band lies below the main absorption, and the onset at 1 per μm may be either's.", "The remaining notes are on the crystal's structure and ground state.", "The magnetic order is undecided, since the lowest states are too close to rank with confidence.", "The gap depends on the order: in r²SCAN and on the same k-points, another state, with a net moment of 2.0 μB per formula unit, has a gap that is 0.16 eV narrower.", "Without a U, the gap in r²SCAN of a compound with moments on an open d shell can be several times too narrow."]}, "run_times": {"this_property": ["HSE06 single point with band energies (22 atoms, 36 k-points, bands at 6 k-points, spin-polarised): 43 s on 16 vCPUs (AMD EPYC).", "r²SCAN single point with independent-particle optics (22 atoms, 112 k-points, 56-point k-mesh for the optics, 183 bands, k·p interpolation between the k-points, spin-polarised): 1.9 min on 16 vCPUs (Intel Xeon).", "r²SCAN single point with independent-particle optics (22 atoms, 112 k-points, 1 k-point for the optics, 40 empty bands, spin-polarised): 62 s on 16 vCPUs (Intel Xeon).", "Together these used 59 vCPU-minutes."]}}